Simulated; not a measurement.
{"formula": "TaRhSn", "space_group": "F-43m", "property": "band gap under pressure", "method": {"name": "r²SCAN, from cells of slightly less and more volume with the shape and atoms relaxed, at 0 K", "program": "dft", "known_error": "In our tests of r²SCAN on nine mostly stiff crystals without moments, the gap's dE/d ln V was on average 1.0 eV from the measured one and its dE/dP 7 meV per GPa, though a soft crystal's error per GPa can be many times that."}, "notes": ["The slopes leave out spin–orbit coupling, which can change them.", "The remaining notes are on the crystal's structure and ground state.", "In an intermetallic compound, boride, carbide or silicide of a transition metal, the gap in r²SCAN can be too wide as well as too narrow.", "With spin–orbit coupling a gap in r²SCAN is usually too narrow, so it needn't be nearer the real one than the gap without."], "caution": "Some of these results are doubtful; see the notes after them.", "structure": {"cell": {"a": 6.155}, "sites": [["Ta", "4a", 0, 0, 0], ["Rh", "4c", 0.25, 0.25, 0.25], ["Sn", "4b", 0.5, 0.5, 0.5]], "relaxed_in": "r²SCAN", "starting_structure": "a calculated one from the Materials Project"}, "values": {"gap_slope_with_pressure_meV_per_GPa": 5.4, "gap_slope_with_log_volume_eV": -0.98, "least_direct_gap_slope_with_log_volume_eV": -0.46, "hydrostatic_bulk_modulus_GPa": 181}, "ground_state": {"method": "r²SCAN", "program": "dft", "energy_above_hull_meV_per_atom": 0, "band_gap_eV": 1.22, "band_gap_with_spin_orbit_eV": 1.12, "magnetic_order": "none"}, "notes_on_the_results": {"notes": ["With 2% less and more volume (steps of 0.02 in ln V), and the shape and atoms relaxed, the pressure changes by +3.78 and −3.45 GPa, which is a bulk modulus of 181 GPa.", "The r²SCAN gap changes by +19 meV when squeezed and by −20 meV when stretched, so dE/d ln V is −0.98 eV and dE/dP is 5.4 meV per GPa.", "The least direct gap changes by +8 meV when squeezed and by −10 meV when stretched, so its dE/d ln V is −0.46 eV and its dE/dP is 2.5 meV per GPa.", "A slope of under 1 eV in the volume is within the method's error, so even its sign is unsure."]}, "run_times": {"this_property": ["r²SCAN relaxation in a fixed cell, 3 runs (3 atoms, 9×9×9 k-mesh, 1 step): 5 to 6 s each on 4 vCPUs (AMD EPYC), summing to 17 s.", "r²SCAN single point with band energies, 3 runs (3 atoms, 6×6×6 k-mesh, bands at 33 k-points): 5 to 7 s each on 4 vCPUs (AMD EPYC), summing to 18 s.", "Together these used 2.3 vCPU-minutes."]}}